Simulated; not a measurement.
{"property": "core-level binding energies and their shifts (XPS)", "surface": "bare α-Al₂O₃(0001)", "species": "NbCl5 (niobium pentachloride), adsorbed whole. Its Nb is bonded to 3 O of the surface; 3 of its Cl are each bonded to 1 Al of the surface.", "structure_from": "r²SCAN+rVV10 in our DFT code relaxed it, after a search with a learned potential. It's the lowest structure found in which the adsorbate stays whole, but the search also met a lower product of a reaction. In that functional it lies at -3.01 eV from the clean slab and the free adsorbate.", "series": ["Core levels after adsorption of the compounds MCl5 on bare α-Al₂O₃(0001), changing the central atom M", "Core levels after adsorption of NbCl5 on bare oxides, changing the oxide", "Core levels after adsorption of NbCl5 on α-Al₂O₃(0001), changing how the surface is ended"], "slab": "The slab was cut from the bulk crystal, with 4 Al–O₃–Al layers, of which the lowest is held. Its back is bare and relaxed. Here its cell has 56 Al, 84 O, Nb and 5 Cl in all, on 1.37 nm², which makes 0.73 of the added species per nm².", "definition": "A binding energy is the energy that takes one electron out of that atom's core shell, with the other electrons relaxed and the nuclei held, as in the main line of an X-ray photoelectron spectrum (XPS). It counts from the clean face's vacuum level, with the substrate's own lines held where they are on the clean face, as spectra are aligned in practice. A measured spectrum counts from the sample's Fermi level, and so lies several eV lower, so it's the distances between the lines here, the substrate's included, that compare with one. A shift is this line less the other, so that a positive one is a higher binding energy. Its initial-state part is the change in the depth of the shell's Kohn–Sham level without a hole, and its final-state part is the rest, which is negative where the hole is better screened. Satellites, multiplets and vibrations are left out.", "method": "Plane-wave PAW DFT in VASP 6.6.1, in r²SCAN, HSE06 and PBEsol, all on that one structure, with a cutoff of 450 eV, real-space projectors, Gaussian smearing of 0.05 eV, the Γ point, and the Coulomb kernel cut off across the vacuum. The PAW files are Al_GW, O, Nb_sv and Cl_GW. Each energy is the difference of two self-consistent total energies, with and without the hole (ΔSCF). The hole is spherical and has no spin, and the rest of the core is frozen. The runs have no spin. The electron leaves the slab. Our own classical correction turns the thin slab, with a hole in every cell, into a thick solid with one hole. It treats the hole as a charge in a layered dielectric (after Komsa and Pasquarello, Phys. Rev. Lett. 110, 095505, 2013), whose permittivity is the slab's own answer to a field in r²SCAN. With a hole the bands' fillings are held, with few or no empty bands, so VASP's warnings of too few bands and of their order are expected. The energy is minimised until a step gains under 3 meV, or for at most 16 steps (twice, if those still gain over 30), in PBEsol from the ground state's orbitals, and then in each other functional from the last one's. That aims at the state which grows out of the ground state, though where the hole pulls an empty level down, electrons can drift into it. Charges are Bader's, from critic2, and count the hole's own. They're only a rough guide to a shift, since a hole makes its atom's basin swell, and the border between two atoms of one element moves easily. So a species' gain of Bader electrons overstates what the hole draws from the slab, most of all where its atom is bonded to the surface. A bond here is a distance within about 0.4 Å of the sum of two covalent radii.", "scale": "The calculation gives only differences, so each functional is made to match one measured line of each element, which no shift depends on: Nb 3d5/2 at 202.3 eV from the Fermi level in niobium (as given by the X-Ray Data Booklet), with HSE06 made to match r²SCAN on NbCl5 gas instead; Cl 2p3/2 at 207.39 eV in HCl gas (as given by Beach, 1985); O 1s at 539.9 eV in H2O gas (as given by Ozaki et al., 2016); Al 2p3/2 at 72.7 eV from the Fermi level in aluminium (as given by Preobrajenski et al., 2021), with HSE06 made to match r²SCAN on AlCl3 gas instead. ", "known_errors": "Our lab check was on OH, water and small molecules on oxides, half of them on TiO₂. r²SCAN missed 14 measured shifts between two lines of one element in one sample by 0.30 eV on average, or 11% of their mean size (HSE06 by 0.31 eV and PBEsol by 0.29 eV), and by 1.1 at most, and had the right sign in 14 of the 14 of 0.2 eV or more. It missed 4 distances between lines of unlike elements by 0.34 eV on average, or 0.16% (HSE06 by 0.26 eV and PBEsol by 0.53 eV), and by 0.5 at most. That met our own marks. It had no case like this one, with such a species on this sort of substrate, so these values' errors may be larger. A transition metal's own line in a compound is less sure: r²SCAN missed 6 measured shifts of Ti, Cr, Fe and Co between gases by 0.45 eV on average, or 18% (HSE06 by 0.30 eV). The scale of Nb and Al is set in a metallic crystal, and carries over to other materials less well. On such scales r²SCAN's binding energies of gases were off from measurements by -0.1 to +0.1 eV for Sn, -1.2 to -0.3 eV for Ti, -1.1 to -0.3 eV for Cr, +0.3 to +0.4 eV for Fe and +0.2 to +0.9 eV for Co (at most 0.3%), and no other element was tested. A distance between such a line and another element's has that error too, and shifts between like compounds should be surer. On the molecules by which we chose the PAW files, r²SCAN's shifts differed on average from those of all-electron PySCF, whose whole core relaxes, by 0.12 eV for Nb (5%; 2 molecules; 0.08 eV in the final-state part alone), 0.09 eV for Cl (3%; 7 molecules; 0.03 eV in the final-state part alone), 0.03 eV for O (2%; 8 molecules; 0.05 eV in the final-state part alone) and 0.15 eV for Al (6%; 6 molecules; 0.09 eV in the final-state part alone). In tests on a few insulators and semiconductors, a line moved by 0.03 eV on average and 0.16 at most with the holes twice as far apart, at the same coverage (21 holes, in PBEsol); by 0.03 eV on average and 0.10 at most with a thicker slab (9 holes, in PBEsol); by 0.01 eV on average and 0.08 at most with a finer k-mesh (15 holes, in PBEsol); by 0.03 eV on average and 0.13 at most with a cutoff of 600 eV and exact projectors (9 holes, in r²SCAN). Between our thin slabs of one compound, the distance of the substrate's own lines from each other varies by up to about 0.4 eV (0.7 in SrTiO₃). No shift of a surface species from a free molecule was checked against measurements, and such a one also has the error of the face's vacuum level. The lines are for this coverage, and include the field of the species in the other cells. In three PBEsol tests outside metals, a quarter of the coverage moved a line by 0.14 to 0.37 eV, or 14 to 27% of the species' change to the vacuum level. A line also depends on its structure: bonds 0.02 Å shorter moved one molecule's Hf 4f by 0.22 eV.", "substrate": {"about": "Its own lines are of a hole on one atom near the clean slab's middle, which is only 3 Å under its outermost atoms, moved by their initial-state shifts to the mean of that element's atoms there.", "binding_energy_eV": {"Al 2p3/2": {"r²SCAN": 78.69, "HSE06": 78.57, "PBEsol": 78.47}, "O 1s": {"r²SCAN": 535.34, "HSE06": 535.24, "PBEsol": 535.46}}, "electronic_permittivity_in_the_slab's_middle_in_r²SCAN": 3.2, "change_of_the_vacuum_level_from_the_clean_face's_in_r²SCAN_eV": 0.82}, "lines": [{"line": "Nb 3d5/2", "atom": "Nb1", "which_is": "Nb in NbCl5, bonded to 5 Cl, and to 3 O of the surface", "atoms_like_it_with_itself": 1, "bond_lengths_ang": {"Cl": [2.37, 2.44, 2.54, 2.59, 2.62], "surface O": [2.13, 2.18, 2.36]}, "height_over_the_clean_face's_outermost_heavy_atom_ang": 1.7, "rerun": "So r²SCAN and HSE06 were run again from r²SCAN's own ground state, which stops sooner, with less of that transfer, and those are the values here. Where a transfer is real, the first value may be the better one. PBEsol's correction for the images takes the new dipole too. At first r²SCAN gave 212.85 eV.", "doubt": "Its energy was slow to settle, probably as electrons drifted into a level that the hole pulls down. So every functional's value may include some or all of that transfer, and a measured line may be split, or lie higher. ", "binding_energy_eV": {"r²SCAN": 213.11, "HSE06": 213.2, "PBEsol": 212.46}, "shifts": [{"from": "free NbCl5's Nb bonded to 5 Cl", "eV": {"r²SCAN": -1.6, "HSE06": -1.52, "PBEsol": -1.67}, "initial-state_part_in_r²SCAN_eV": -0.02, "final-state_part_in_r²SCAN_eV": -1.58}], "in_r²SCAN": {"bader_charge_without_and_with_the_hole_e": [2.5, 2.17], "species'_gain_of_bader_electrons_with_the_hole": 0.61, "correction_for_the_hole's_images_already_included_eV": 2.37}}, {"line": "Cl 2p3/2", "atom": "Cl2", "which_is": "Cl in NbCl5, bonded to Nb, and to Al of the surface", "atoms_like_it_with_itself": 3, "bond_lengths_ang": {"Nb": [2.54], "surface Al": [2.22]}, "height_over_the_clean_face's_outermost_heavy_atom_ang": 2.4, "binding_energy_eV": {"r²SCAN": 204.64, "HSE06": 204.7, "PBEsol": 204.64}, "shifts": [{"from": "free NbCl5's Cl bonded to Nb (the mean of 5 such atoms, at 205.83 eV in r²SCAN, which lie from 205.43 to 206.10)", "eV": {"r²SCAN": -1.19, "HSE06": -1.18, "PBEsol": -1.2}, "initial-state_part_in_r²SCAN_eV": -0.51, "final-state_part_in_r²SCAN_eV": -0.68}], "in_r²SCAN": {"bader_charge_without_and_with_the_hole_e": [-0.66, 0.01], "species'_gain_of_bader_electrons_with_the_hole": 0.22, "range_of_the_like_atoms'_initial-state_shifts_from_this_one_eV": [-0.2, 0.03], "correction_for_the_hole's_images_already_included_eV": 2.44}}, {"line": "Cl 2p3/2", "atom": "Cl3", "which_is": "Cl in NbCl5, bonded to Nb", "atoms_like_it_with_itself": 1, "bond_lengths_ang": {"Nb": [2.44]}, "height_over_the_clean_face's_outermost_heavy_atom_ang": 4.1, "doubt": "Its energy was slow to settle, probably as electrons drifted into a level that the hole pulls down. So every functional's value may include some or all of that transfer, and a measured line may be split, or lie higher. ", "binding_energy_eV": {"r²SCAN": 202.81, "HSE06": 202.9, "PBEsol": 202.92}, "shifts": [{"from": "free NbCl5's Cl bonded to Nb (the mean of 5 such atoms, at 205.83 eV in r²SCAN, which lie from 205.43 to 206.10)", "eV": {"r²SCAN": -3.02, "HSE06": -2.98, "PBEsol": -2.92}, "initial-state_part_in_r²SCAN_eV": -1.97, "final-state_part_in_r²SCAN_eV": -1.05}], "in_r²SCAN": {"bader_charge_without_and_with_the_hole_e": [-0.5, 0.08], "species'_gain_of_bader_electrons_with_the_hole": 0.3, "correction_for_the_hole's_images_already_included_eV": 2.57}}, {"line": "Cl 2p3/2", "atom": "Cl4", "which_is": "Cl in NbCl5, bonded to Nb", "atoms_like_it_with_itself": 1, "bond_lengths_ang": {"Nb": [2.37]}, "height_over_the_clean_face's_outermost_heavy_atom_ang": 2.3, "doubt": "Its energy was slow to settle, probably as electrons drifted into a level that the hole pulls down. So every functional's value may include some or all of that transfer, and a measured line may be split, or lie higher. ", "binding_energy_eV": {"r²SCAN": 203.35, "HSE06": 203.42, "PBEsol": 203.4}, "shifts": [{"from": "free NbCl5's Cl bonded to Nb (the mean of 5 such atoms, at 205.83 eV in r²SCAN, which lie from 205.43 to 206.10)", "eV": {"r²SCAN": -2.48, "HSE06": -2.46, "PBEsol": -2.44}, "initial-state_part_in_r²SCAN_eV": -1.28, "final-state_part_in_r²SCAN_eV": -1.2}], "in_r²SCAN": {"bader_charge_without_and_with_the_hole_e": [-0.47, 0.06], "species'_gain_of_bader_electrons_with_the_hole": 0.25, "correction_for_the_hole's_images_already_included_eV": 2.44}}, {"line": "O 1s", "atom": "O5", "which_is": "surface O bonded to 3 Al, and to Nb of the species", "atoms_like_it_with_itself": 3, "bond_lengths_ang": {"Al": [1.8, 1.93, 2.03], "species Nb": [2.18]}, "height_over_the_clean_face's_outermost_heavy_atom_ang": 0.0, "binding_energy_eV": {"r²SCAN": 536.26, "HSE06": 536.25, "PBEsol": 536.35}, "shifts": [{"from": "the substrate's own line", "eV": {"r²SCAN": 0.93, "HSE06": 1.02, "PBEsol": 0.89}, "initial-state_part_in_r²SCAN_eV": 1.32, "final-state_part_in_r²SCAN_eV": -0.39}], "in_r²SCAN": {"bader_charge_without_and_with_the_hole_e": [-1.53, -0.93], "range_of_the_like_atoms'_initial-state_shifts_from_this_one_eV": [-0.28, 0.27], "correction_for_the_hole's_images_already_included_eV": 2.31}}, {"line": "Al 2p3/2", "atom": "Al6", "which_is": "surface Al bonded to 3 O, and to Cl of the species", "atoms_like_it_with_itself": 3, "bond_lengths_ang": {"O": [1.7, 1.7, 1.8], "species Cl": [2.22]}, "height_over_the_clean_face's_outermost_heavy_atom_ang": 0.3, "binding_energy_eV": {"r²SCAN": 78.88, "HSE06": 78.84, "PBEsol": 78.71}, "shifts": [{"from": "the substrate's own line", "eV": {"r²SCAN": 0.19, "HSE06": 0.27, "PBEsol": 0.24}, "initial-state_part_in_r²SCAN_eV": 0.04, "final-state_part_in_r²SCAN_eV": 0.15}], "in_r²SCAN": {"bader_charge_without_and_with_the_hole_e": [2.46, 2.89], "range_of_the_like_atoms'_initial-state_shifts_from_this_one_eV": [-0.17, 0.12], "correction_for_the_hole's_images_already_included_eV": 2.29}}], "agreement_of_the_functionals": {"shifts_whose_sign_they_agree_on": 6, "shifts_whose_sign_they_disagree_on": 0, "their_mean_span": "0.09 eV, or 6% of the shifts' mean size"}, "clean_face's_top_atoms'_binding_energies_in_r²SCAN_eV": ["Al bonded to 3 O, 0.0 Å deep: 79.04", "O bonded to 3 Al, 0.1 Å deep: 535.48", "Al bonded to 6 O, 1.0 Å deep: 78.19", "Al bonded to 6 O, 1.3 Å deep: 78.65"], "structure": {"about": "In Å, with z along the outward normal. The atoms with lines are numbered, and the rest of the species and the slab's nearest atoms follow.", "cell_ang": [[12.576, 0.0, 0.0], [-6.288, 10.891, 0.0], [0.0, 0.0, 21.0]], "atoms": ["Nb1 0.00 0.00 0.00", "Cl2 2.00 1.42 0.67", "Cl3 -0.09 0.13 2.44", "Cl4 1.49 -1.72 0.64", "O5 1.31 -0.24 -1.72", "Al6 2.71 0.83 -1.35", "Cl -1.75 1.75 0.73", "Cl -1.59 -1.94 0.75", "O 4.18 0.15 -1.84", "O 2.36 2.37 -1.99", "Al 1.69 -1.87 -2.69", "Al -0.06 0.23 -3.14", "O -1.12 -0.72 -1.66", "Al -1.91 2.31 -1.38", "Al -1.05 -2.52 -1.32", "O -0.29 1.61 -1.71", "O 0.32 -1.36 -3.97", "O 2.80 -0.87 -3.95", "O 3.22 -2.28 -1.84", "O 1.08 1.36 -4.01", "O 0.51 -2.95 -1.89", "Al 5.32 1.24 -2.71", "O 4.91 2.77 -1.85", "O -3.13 1.23 -1.91", "Al 0.82 2.80 -2.72", "O 3.94 1.73 -4.02", "Al 3.52 3.31 -3.04", "O -2.30 -3.48 -1.90", "Al 4.40 -1.33 -2.97", "O -2.15 3.92 -1.85", "O -3.86 -1.41 -1.83", "Al 2.63 0.74 -4.86"]}, "run_times": ["the ground state of a slab in VASP, in PBEsol and then r²SCAN and then HSE06, with its answer to a field (146 atoms): 2,007 s on 16 vCPUs (AMD EPYC).", "a core hole of a slab in VASP, in PBEsol and then r²SCAN and then HSE06, 6 runs (146 atoms): 1,329 to 4,899 s each on 16 vCPUs (AMD EPYC, Intel Xeon).", "a core hole of a slab in VASP, in r²SCAN and then HSE06 (146 atoms): 2,550 s on 16 vCPUs (AMD EPYC)."]}